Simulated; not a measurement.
{"material": "amorphous SiO₂/largely crystalline HfO₂ with an oxide layer of 75% La and 25% Ac", "family": "dipole layers between amorphous silica and largely crystalline hafnia", "design": {"dopant": "Ac", "codopant": "La", "share": 75}, "added_cations_1e14_per_cm2": {"Ac": 1.81, "La": 5.44}, "method": "Learned potentials made this structure. NEP89 quenched the two films, and PET-MAD relaxed them, and then, with every mass set to 25 u, melted the middle of the stack at 5000 K, held it at 3200 K for 4.5 ps, cooled it to 1400 K in 9 ps and then to 100 K, and relaxed it. r²SCAN at 500 eV (PAW, Γ point, dipole correction) then relaxed it for up to 12 steps, towards 0.12 eV/Å. Atoms tagged 0 stayed where the potentials put them, and those tagged 2 moved as one body. The undoped stacks' and crystalline oxides' values were calculated beforehand in the DFT code, with the same PAW files. A threshold shift is the vacuum step of a blank, which is the same stack with a layer of HfO₂, less this stack's.", "check_against_measurements": "This method missed its check: for six elements, differences between mean shifts were 0.32 V off, where 0.25 was allowed and predicting no change gives 0.44. That supports a large change's direction, and not its size. The other quantities are unchecked. No measured shift was compared for Ac.", "limits": "There is no silicon channel, gate metal or fixed charge, and the layer was put at the interface by hand. The potentials have no explicit long-range electrostatics. PET-MAD's energies favour large dipoles more than r²SCAN's do, so it probably exaggerates differences between layers. The slab's free faces can set its gap. The melt's height is fixed by an assumed volume for each oxide, which the added thickness mostly repeats.", "note": "This is one small glass. Its step scatters from glass to glass by 0.6 to 1.2 V, depending on the layer, so only the mean of many is a prediction. A state's shares are as the DFT code divides it among the atoms, and another division would give other shares.", "zero_of_the_shifts": "The blank only adds HfO₂ to HfO₂, which should shift nothing, yet its vacuum step lies 0.26 ± 0.05 V from that of the stack with no layer, for an unknown cause. So the zero of these shifts is unsure by about that much, and those from the blank were mostly more negative than the measured ones.", "threshold_shift_of_all_cells_V": {"mean": -0.598, "standard_error": 0.068, "cells": 128, "mean_from_the_stack_with_no_layer": -0.333}, "r2SCAN": {"vacuum_step_hafnia_less_silica_eV": -0.974, "slab_gap_eV": 4.27, "highest_filled_state_shares": {"O": 0.95, "Si": 0.0, "Hf": 0.05, "Ac": 0.0, "La": 0.0}, "lowest_empty_state_shares": {"O": 0.42, "Si": 0.01, "Hf": 0.2, "Ac": 0.05, "La": 0.31}, "threshold_shift_V": -0.364, "largest_force_left_eV_per_angstrom": 0.093, "dopants": {"Ac": {"effective_coordination_number": 5.22, "oxygen_bond_angstrom": 2.512, "share_of_its_oxygens_on_Si": 0.22, "share_of_its_oxygens_on_Hf": 0.67}, "La": {"effective_coordination_number": 4.74, "oxygen_bond_angstrom": 2.389, "share_of_its_oxygens_on_Si": 0.59, "share_of_its_oxygens_on_Hf": 0.52}}, "Si_O_Si_bridges": 40, "oxygens_on_one_Si": 16, "O_O_bonds": 0}, "structure_from_the_learned_potentials": {"cell_angstrom": [10.5, 10.5, 30.0], "elements": "O Si O O O O Si O O O Si O O O Si O O Si O Si O Si O O O Si O Si Si O Si Si O O O O Si O O O O O Si O O O O O Si Si Si Si O O O O O O O O Si O O Si Si Si O O Si O Si O Hf O O O Hf Hf Hf O O O Hf Hf O O O Hf Hf O O Hf O O O O Hf O O Hf Hf Hf O O O O O O Hf O Hf O O O O O Hf O Hf Hf O Hf O Hf O O O O O O Hf O Hf O O O O O Hf Hf O O O O Ac La O La O O O O La O O O Ac O O O La O La La", "tags": "10101111011001011011101010001011110111000010000100101010010000010110110022222221112212211212111112211222112221112121212121212121221122121211121111111111111111111111", "positions_angstrom": [[5.281, 1.851, 13.33], [9.276, 6.598, 8.881], [1.566, 9.982, 10.635], [2.996, 5.014, 5.164], [6.634, 4.96, 12.371], [6.758, 9.695, 10.358], [2.363, 6.939, 15.859], [0.202, 10.384, 15.012], [1.563, 6.036, 6.895], [8.833, 6.138, 10.349], [0.165, 0.292, 10.899], [9.256, 2.443, 7.448], [2.486, 1.594, 8.888], [9.194, 8.244, 15.24], [8.118, 1.306, 7.337], [9.382, 0.04, 9.914], [4.028, 5.486, 12.073], [5.619, 5.34, 8.435], [3.551, 1.103, 11.324], [3.206, 10.173, 10.537], [9.762, 6.038, 17.142], [3.418, 9.474, 7.418], [2.915, 3.144, 12.875], [8.483, 7.932, 8.362], [1.508, 8.352, 15.699], [4.455, 5.193, 5.867], [5.246, 6.572, 5.504], [1.819, 4.564, 6.231], [3.741, 1.664, 12.873], [4.248, 5.209, 7.525], [5.83, 9.014, 11.54], [1.62, 2.734, 9.706], [1.41, 5.32, 12.277], [1.724, 5.934, 14.746], [0.328, 7.123, 8.827], [0.496, 7.804, 13.426], [0.165, 8.743, 14.757], [2.552, 3.835, 10.444], [0.644, 3.569, 8.735], [4.739, 2.2, 7.581], [10.146, 8.079, 6.453], [4.772, 8.794, 6.842], [0.672, 6.152, 13.515], [6.522, 4.073, 7.916], [7.016, 1.912, 6.303], [3.622, 9.763, 9.021], [6.17, 6.789, 7.963], [7.677, 1.518, 11.32], [5.922, 2.996, 6.825], [5.887, 7.631, 6.589], [7.774, 0.462, 10.095], [8.675, 8.676, 6.937], [4.212, 9.189, 11.374], [8.685, 10.321, 6.986], [0.657, 1.934, 10.791], [0.257, 4.085, 6.128], [2.465, 3.141, 6.752], [3.934, 7.28, 15.734], [2.119, 8.528, 7.271], [7.323, 1.287, 8.752], [10.026, 3.853, 7.582], [3.101, 0.407, 6.685], [5.366, 3.873, 5.565], [5.552, 5.819, 11.566], [0.922, 7.451, 7.334], [1.331, 2.85, 16.754], [7.138, 2.398, 20.072], [9.201, 5.213, 7.982], [2.773, 4.492, 11.92], [5.503, 5.321, 10.017], [3.167, 1.871, 7.433], [7.318, 8.254, 6.099], [9.697, 2.38, 23.306], [8.342, 9.384, 24.767], [3.091, 5.88, 24.777], [8.341, 5.879, 24.768], [9.71, 5.878, 23.3], [7.04, 4.127, 24.406], [9.709, 9.381, 23.298], [1.982, 5.506, 20.19], [9.52, 2.307, 21.168], [9.084, 7.7, 19.177], [1.795, 7.629, 24.407], [7.046, 7.63, 24.398], [3.856, 9.362, 21.033], [8.283, 0.644, 22.817], [5.892, 2.382, 24.835], [8.732, 7.772, 17.171], [7.99, 7.441, 20.786], [3.033, 4.122, 22.826], [6.364, 9.741, 12.903], [1.787, 0.632, 24.414], [4.426, 4.005, 18.892], [7.006, 9.418, 20.47], [7.811, 0.364, 14.942], [9.255, 0.664, 19.116], [8.072, 0.695, 20.729], [0.639, 2.38, 24.836], [5.562, 4.127, 23.022], [7.195, 1.28, 13.266], [3.418, 4.092, 20.598], [4.457, 5.88, 23.304], [0.314, 4.127, 23.024], [5.902, 5.885, 24.827], [7.592, 9.681, 17.295], [1.278, 0.304, 19.879], [3.046, 7.632, 22.822], [5.561, 0.634, 23.022], [4.445, 2.381, 23.313], [7.049, 5.786, 20.162], [3.083, 0.8, 20.647], [4.332, 2.328, 21.227], [5.903, 9.378, 24.828], [2.136, 6.249, 17.312], [5.572, 7.631, 23.01], [1.32, 7.814, 19.557], [7.04, 0.633, 24.405], [4.273, 5.874, 21.239], [4.457, 9.382, 23.306], [0.016, 9.327, 19.46], [3.083, 2.383, 24.795], [3.054, 7.398, 20.612], [8.284, 4.121, 22.818], [0.675, 5.737, 18.652], [0.65, 5.883, 24.831], [4.013, 0.685, 18.883], [3.091, 9.383, 24.778], [2.819, 2.373, 16.386], [0.313, 0.634, 23.023], [3.032, 0.644, 22.827], [9.051, 0.441, 16.663], [4.926, 10.264, 16.464], [1.788, 4.127, 24.413], [8.334, 2.382, 24.786], [4.25, 7.51, 19.032], [0.324, 7.63, 23.014], [6.85, 7.194, 16.792], [8.297, 7.632, 22.813], [0.229, 2.294, 19.418], [8.227, 4.212, 20.663], [9.476, 9.407, 21.203], [0.649, 9.377, 24.829], [6.279, 4.187, 16.601], [8.245, 2.205, 16.982], [8.557, 4.271, 15.726], [2.7, 0.083, 16.307], [8.511, 2.77, 13.644], [8.654, 4.404, 11.712], [9.678, 4.14, 19.294], [1.241, 3.829, 18.043], [2.82, 0.801, 13.898], [5.965, 7.394, 11.685], [4.913, 5.833, 17.464], [0.392, 3.252, 15.503], [9.365, 5.928, 21.242], [9.743, 5.412, 13.627], [5.806, 2.314, 17.84], [10.154, 0.204, 12.401], [1.919, 2.642, 20.41], [0.556, 1.512, 17.411], [5.431, 9.365, 18.768], [10.198, 9.313, 17.48], [0.594, 1.855, 13.599], [6.296, 8.98, 15.215]]}, "structure_after_r2SCAN": {"cell_angstrom": [10.5, 10.5, 30.0], "elements": "O Si O O O O Si O O O Si O O O Si O O Si O Si O Si O O O Si O Si Si O Si Si O O O O Si O O O O O Si O O O O O Si Si Si Si O O O O O O O O Si O O Si Si Si O O Si O Si O Hf O O O Hf Hf Hf O O O Hf Hf O O O Hf Hf O O Hf O O O O Hf O O Hf Hf Hf O O O O O O Hf O Hf O O O O O Hf O Hf Hf O Hf O Hf O O O O O O Hf O Hf O O O O O Hf Hf O O O O Ac La O La O O O O La O O O Ac O O O La O La La", "tags": "10101111011001011011101010001011110111000010000100101010010000010110110022222221112212211212111112211222112221112121212121212121221122121211121111111111111111111111", "positions_angstrom": [[5.254, 1.767, 13.313], [9.276, 6.598, 8.881], [1.543, 9.948, 10.597], [2.996, 5.014, 5.164], [6.576, 4.938, 12.389], [6.713, 9.645, 10.305], [2.275, 6.696, 15.849], [0.15, 10.174, 15.004], [1.563, 6.036, 6.895], [8.817, 6.112, 10.335], [0.133, 0.243, 10.866], [9.256, 2.443, 7.448], [2.486, 1.594, 8.888], [9.127, 8.031, 15.27], [8.118, 1.306, 7.337], [9.347, -0.004, 9.881], [3.976, 5.444, 12.06], [5.619, 5.34, 8.435], [3.528, 1.083, 11.296], [3.182, 10.152, 10.534], [9.735, 5.779, 17.179], [3.418, 9.474, 7.418], [2.893, 3.089, 12.877], [8.483, 7.932, 8.362], [1.436, 8.122, 15.698], [4.455, 5.193, 5.867], [5.246, 6.572, 5.504], [1.819, 4.564, 6.231], [3.711, 1.606, 12.86], [4.248, 5.209, 7.525], [5.798, 8.968, 11.502], [1.596, 2.705, 9.707], [1.36, 5.239, 12.226], [1.607, 5.726, 14.723], [0.328, 7.123, 8.827], [0.405, 7.646, 13.412], [0.096, 8.542, 14.772], [2.545, 3.788, 10.436], [0.644, 3.569, 8.735], [4.739, 2.2, 7.581], [10.146, 8.079, 6.453], [4.772, 8.794, 6.842], [0.594, 6.002, 13.48], [6.522, 4.073, 7.916], [7.016, 1.912, 6.303], [3.622, 9.763, 9.021], [6.17, 6.789, 7.963], [7.62, 1.425, 11.331], [5.922, 2.996, 6.825], [5.887, 7.631, 6.589], [7.74, 0.413, 10.081], [8.675, 8.676, 6.937], [4.18, 9.165, 11.372], [8.685, 10.321, 6.986], [0.616, 1.888, 10.758], [0.257, 4.085, 6.128], [2.465, 3.141, 6.752], [3.841, 7.016, 15.685], [2.119, 8.528, 7.271], [7.323, 1.287, 8.752], [10.026, 3.853, 7.582], [3.101, 0.407, 6.685], [5.366, 3.873, 5.565], [5.499, 5.778, 11.562], [0.922, 7.451, 7.334], [1.322, 2.569, 16.782], [7.2, 2.076, 20.148], [9.201, 5.213, 7.982], [2.739, 4.428, 11.918], [5.482, 5.284, 10.01], [3.167, 1.871, 7.433], [7.318, 8.254, 6.099], [9.741, 2.037, 23.339], [8.386, 9.04, 24.8], [3.135, 5.536, 24.81], [8.386, 5.536, 24.801], [9.754, 5.535, 23.332], [7.084, 3.784, 24.438], [9.754, 9.038, 23.331], [2.027, 5.178, 20.184], [9.59, 1.967, 21.21], [9.112, 7.394, 19.211], [1.839, 7.286, 24.439], [7.091, 7.287, 24.431], [3.902, 9.016, 21.063], [8.327, 0.3, 22.849], [5.936, 2.038, 24.867], [8.719, 7.511, 17.229], [8.037, 7.107, 20.825], [3.078, 3.779, 22.858], [6.368, 9.66, 12.863], [1.831, 0.288, 24.446], [4.441, 3.74, 18.898], [7.059, 9.091, 20.455], [7.799, 0.195, 14.942], [9.305, 0.353, 19.147], [8.124, 0.359, 20.761], [0.683, 2.037, 24.869], [5.606, 3.784, 23.054], [7.164, 1.148, 13.288], [3.461, 3.767, 20.612], [4.501, 5.537, 23.337], [0.358, 3.784, 23.056], [5.946, 5.542, 24.859], [7.598, 9.454, 17.313], [1.336, -0.025, 19.893], [3.09, 7.289, 22.855], [5.605, 0.291, 23.055], [4.489, 2.038, 23.346], [7.104, 5.453, 20.242], [3.146, 0.458, 20.659], [4.377, 1.997, 21.253], [5.947, 9.035, 24.861], [2.064, 5.982, 17.291], [5.616, 7.288, 23.043], [1.332, 7.485, 19.596], [7.084, 0.289, 24.438], [4.301, 5.54, 21.28], [4.501, 9.038, 23.339], [0.056, 9.019, 19.477], [3.127, 2.039, 24.827], [3.088, 7.055, 20.628], [8.328, 3.778, 22.85], [0.663, 5.44, 18.693], [0.694, 5.54, 24.863], [4.08, 0.335, 18.9], [3.135, 9.04, 24.811], [2.804, 2.122, 16.367], [0.357, 0.291, 23.056], [3.076, 0.3, 22.86], [9.072, 0.206, 16.706], [4.921, 9.923, 16.396], [1.833, 3.784, 24.446], [8.378, 2.038, 24.818], [4.257, 7.145, 19.038], [0.368, 7.287, 23.046], [6.801, 6.987, 16.876], [8.341, 7.289, 22.845], [0.281, 1.973, 19.455], [8.272, 3.875, 20.708], [9.531, 9.084, 21.236], [0.693, 9.034, 24.862], [6.241, 3.915, 16.588], [8.273, 1.955, 17.048], [8.521, 4.039, 15.762], [2.74, -0.159, 16.189], [8.505, 2.619, 13.611], [8.565, 4.321, 11.678], [9.714, 3.819, 19.34], [1.262, 3.537, 18.075], [2.789, 0.697, 13.837], [5.906, 7.35, 11.645], [4.829, 5.522, 17.353], [0.351, 2.995, 15.561], [9.431, 5.604, 21.274], [9.682, 5.233, 13.573], [5.826, 2.023, 17.892], [10.116, 0.121, 12.361], [1.979, 2.306, 20.423], [0.586, 1.21, 17.428], [5.469, 8.992, 18.731], [10.188, 9.024, 17.505], [0.542, 1.727, 13.618], [6.403, 8.75, 15.18]]}, "run_times": ["melt and quench of 2 cells with the learned potential PET-MAD, 64 runs (164 atoms): 1,995 to 6,386 s each on 4 vCPUs (AMD EPYC, Intel Xeon).", "r²SCAN relaxation, 128 runs (164 atoms): 280 to 3,078 s each on 16 vCPUs (AMD EPYC, Intel Xeon).", "HSE06 single point, 4 runs (164 atoms): 790 to 1,304 s each on 16 vCPUs (AMD EPYC, Intel Xeon)."]}